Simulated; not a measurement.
{"formula": "Ba2ErNbO6", "space_group": "Fm-3m", "property": "electronic permittivity and Born charges", "method": {"name": "HSE06 perturbation theory, with the ions held, on the structure from r²SCAN", "program": "our DFT code", "known_error": "In our tests of HSE06 on 19 crystals without moments, the electronic permittivity was typically 2% from the measured one, and at worst 35% too low, but no tested crystal had 4f in the core."}, "notes": ["The indices and the reflectance, at normal incidence, hold well below the gap and above the vibrations, and the polarisability is by Clausius and Mossotti's relation.", "Tensors have x along a and y in the plane of a and b, and a Born tensor is that of the atom at its site's listed position, with a row for each direction of the field.", "The remaining notes are on the crystal's structure and ground state.", "Er is calculated as trivalent, with its 4f electrons held in the core, so their moment and levels are left out. Its PAW file is pslibrary's, regenerated with an added f projector that was set by agreement with VASP.", "The gap in r²SCAN is usually too narrow, but the 4f levels that are left out, above all Pr's and Tb's, can really lie inside a wide gap, and make the real one narrower still."], "caution": "Some of these results are doubtful; see the notes after them.", "values": {"electronic_permittivity": 4.22, "refractive_index": 2.05, "principal_refractive_indices": [2.053, 2.053, 2.053], "birefringence": 0.0, "reflectance_below_the_gap": 0.119, "electronic_polarisability_Å3_per_formula_unit": 18.4, "electronic_permittivity_tensor": [[4.22, 0, 0], [0, 4.22, 0], [0, 0, 4.22]], "born_charges_e": [{"site": "Ba", "mean": 2.74}, {"site": "Er", "mean": 4.74}, {"site": "Nb", "mean": 6.73}, {"site": "O", "mean": -2.83, "tensor": [[-4.62, 0, 0], [0, -1.93, 0], [0, 0, -1.93]]}]}, "structure": {"cell": {"a": 8.419}, "sites": [["Ba", "8c", 0.25, 0.25, 0.25], ["Er", "4a", 0, 0, 0], ["Nb", "4b", 0.5, 0.5, 0.5], ["O", "24e", 0.2629, 0, 0]], "relaxed_in": "r²SCAN", "starting_structure": "a calculated one from the Materials Project"}, "ground_state": {"method": "r²SCAN", "program": "our DFT code", "energy_above_hull_meV_per_atom": 0, "magnetic_order_without_4f_moments": "none"}, "notes_on_the_results": {"notes": ["The structure's stability wasn't tested in HSE06. In r²SCAN a vibration at Γ is imaginary, at 57i cm⁻¹."]}, "run_times": {"this_property": ["Our DFT code, HSE06 single point (10 atoms, 16 k-points): 13 s on 16 vCPUs (AMD EPYC).", "Our DFT code, HSE06 DFPT permittivity and Born charges with their ground state (10 atoms, 16 k-points, 32-point k-mesh for the field's response in a reduced basis, 384-point k-mesh for the sum of the electric susceptibility, 2×2×2 k-mesh for the exact exchange in that response): 5.1 min on 16 vCPUs (AMD EPYC).", "Together these used 85 vCPU-minutes."]}}